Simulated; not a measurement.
{"formula": "Zr2Fe2Rh2GaAl", "space_group": "P-4m2", "property": "altermagnetism and spin splitting", "method": {"name": "r²SCAN", "program": "The DFT code and BoltzTraP2 26.3.1", "known_error": "Its classing of a given order agreed with a second analysis for all 137 antiferromagnets in our tests, and r²SCAN overstated the largest splitting by 40% in the one metal that we set against photoemission (Yang et al., arXiv:2405.12575)."}, "notes": ["The remaining notes are on the crystal's structure and ground state.", "r²SCAN puts the magnetic metals Cr, Fe and Co too low in energy beside many of their compounds, so one that has been made can seem unstable, most of all where that element is among its competing phases.", "r²SCAN can give a metal moments that are too large, or that the real one lacks, and can choose the wrong order."], "structure": {"cell": {"a": 4.443, "c": 6.184}, "sites": [["Zr", "1a", 0, 0, 0], ["Zr", "1c", 0.5, 0.5, 0.5], ["Fe", "2g", 0, 0.5, 0.2523], ["Rh", "2g", 0, 0.5, 0.742], ["Ga", "1b", 0.5, 0.5, 0], ["Al", "1d", 0, 0, 0.5]], "relaxed_in": "r²SCAN", "starting_structure": "a calculated one from the Open Quantum Materials Database"}, "values": {"is_altermagnet": true, "largest_spin_moment_within_a_sphere_μB": 2.5, "wave_type": "d", "mean_splitting_in_the_top_1_eV_of_filled_states_eV": 0.105, "mean_splitting_in_the_bottom_1_eV_of_empty_states_eV": 0.11, "largest_splitting_in_those_filled_states_eV": 0.916, "largest_spin_polarisation_of_a_current_percent": 28, "is_clearly_below_other_sorts_of_order": null, "best_other_order_less_best_altermagnet_meV_per_magnetic_atom": 54}, "ground_state": {"method": "r²SCAN", "program": "dft", "energy_above_hull_meV_per_atom": 137, "magnetic_order": "antiferromagnetic"}, "notes_on_the_results": {"notes": ["In the calculated order, spins are opposed in all of the Fe–Fe pairs at 4.39 Å and in half at 4.44 Å. The real crystal's pattern can be another.", "It is an altermagnet, of d-wave type. No translation or inversion takes one spin's atoms to the other's, but a fourfold rotoinversion does. So the two spins' bands are split, with a sign that changes across two surfaces through Γ. Of the orders that were searched, the best that isn't an altermagnet lies 54 meV per Fe higher. That compares the best order of each sort on the structure and k-points of the search's rougher runs, and so leaves out what each gains by relaxing. The two oppose about the same shares of the near pairs of spins, so a list of orders by those shares may show them as one. An order that alternates from cell to cell is no altermagnet. For each of the 5 distinct ways to double the cell, the one that is most like this order was also run, with no atom moved from this order's own relaxed structure. The lowest of those, which alternates across the (110) planes, lies 56 meV per Fe higher. The energy that is given for the best other order counts the lowest of the doubled cells too.", "The splittings leave out spin–orbit coupling, and are between each band and the same band of the other spin at its k-point. A mean splitting is over a mesh of 1,009 k-points that is skewed to keep off the planes where symmetry allows no splitting. The largest splitting found in the top 1 eV of the filled states is 0.92 eV, between −0.35 and +0.56 eV from the Fermi level, at a point near k = (0.27, 0, 0). Bands are paired in order of energy, which understates a splitting where they cross. By BoltzTraP2, at 300 K and with one relaxation time for both spins, a current is polarised by up to 28%, one way along [0 1 0] and the other way along [1 0 0]. Here k is in the reciprocal axes of the conventional cell."]}, "run_times": {"this_property": ["r²SCAN single point with band energies (8 atoms, 720 k-points, bands at 504 k-points, spin-polarised): 29 s on 16 vCPUs (AMD EPYC).", "BoltzTraP2, band interpolation and Boltzmann transport for one spin (8 atoms, 6 bands, 288 irreducible k-points): 3 s on 16 vCPUs (AMD EPYC).", "r²SCAN single point, 2 runs (spin-polarised): 24 s (8 atoms, 288 k-points) and 39 s (16 atoms, 144 k-points) on 4 vCPUs (AMD EPYC).", "r²SCAN single point, 4 runs (16 atoms, 144 k-points, spin-polarised): 23 to 36 s each on 16 vCPUs (AMD EPYC), summing to 1.9 min.", "Together these used 44 vCPU-minutes."]}}